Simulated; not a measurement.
{"formula": "GdAuTe2", "space_group": "P-42_1m", "property": "magnetic ordering temperature, exchange couplings and magnons", "method": {"name": "r²SCAN+rVV10 fit to collinear orders' energies, with a classical Monte Carlo", "program": "The DFT code and UppASD 6.0.2", "known_error": "Our tests had too few crystals with such spins to give its error."}, "notes": ["These values belong to the calculated collinear order, which may well not be the real one, and another order would have others.", "The couplings are from the energies of collinear orders, with the relaxed crystal held. 16 runs were made, in cells of up to 32 atoms. The k-meshes have 18 to 72 points.", "The Curie–Weiss temperature is much rougher than an ordering temperature, and can have the wrong sign where couplings compete.", "With the same couplings, quantum spins S would have mean-field and Curie–Weiss temperatures (S + 1)/S times as large as these classical ones.", "The model leaves out the spins' dipolar energy, which matters where they order at a few kelvin.", "The values leave out spin–orbit coupling.", "The remaining notes are on the crystal's structure and ground state.", "Without spin–orbit coupling, a narrow gap in r²SCAN+rVV10 of a compound of Sb, Te, Hg or Tl can be too wide as well as too narrow.", "With spin–orbit coupling a gap in r²SCAN+rVV10 is usually too narrow, so it needn't be nearer the real one than the gap without.", "r²SCAN+rVV10 can choose the wrong magnetic order, or give one to a crystal that really has none."], "caution": "Some of these results are doubtful; see the notes after them.", "values": {"neel_temperature_K": null}, "structure": {"cell": {"a": 6.829, "c": 4.93}, "sites": [["Gd", "2c", 0, 0.5, 0.1729], ["Au", "2a", 0, 0, 0], ["Te", "4e", 0.1998, 0.6998, 0.6994]], "relaxed_in": "r²SCAN+rVV10", "starting_structure": "a calculated one from the Alexandria database"}, "ground_state": {"method": "r²SCAN+rVV10", "program": "dft", "energy_above_hull_meV_per_atom": 59, "magnetic_order": "antiferromagnetic", "kind_of_order_is_decided_in_this_method": false}, "notes_on_the_results": {"notes": ["The fit is too poor for any of the figures below to be given as a value. Such a misfit comes from couplings of more than two spins, from orbitals that are filled differently in different orders, or from longer couplings than could be fitted.", "They are fitted to E = −Σ J e·e over pairs of unit vectors, so a positive J favours parallel spins. There are 6 couplings, out to 8.4 Å, which take in those of longer bonds. Of the couplings, 5 are too small to tell from none, and taken as none. The fit misses the energies by 0.40 meV per spin, where those energies span 1.3 meV per spin. The spins are Gd 7.0 μB, by the orders' net moments.", "The chief couplings in meV, each with the first atom's number of such neighbours and how their spins lie: Gd–Gd +0.20 (4 at 5.12 Å, half opposed).", "All of one atom's couplings add up to: Gd 0.00 meV. In such a sum each counts as positive where it favours this order. In the model, parallel spins lie 0.39 meV per spin below this order, with the structure held.", "Cooled in UppASD, the model ends in a spiral or canted state, 0.39 meV per spin below this order. In that state the Gd–Gd pairs at 5.12 Å that are opposed in this order have a mean cosine of +1.00. The gain is under twice what the fit misses its own energies by, so it doesn't show which state is really lower.", "In a classical Monte Carlo (UppASD) the cooled state orders at 1.3 K, against 3.0 K in mean field. That state isn't the collinear order that was calculated. In one direction its order has next to no stiffness, since its layers or chains are hardly coupled or since couplings cancel, and a lone layer or chain of such spins never quite orders. So the Monte Carlo's figure is only an estimate: the temperature at which the order spreads across the finite sample that was simulated, or across one of its layers. Whether and where the real crystal orders would depend on its anisotropy and on quantum fluctuations, which are left out. The Curie–Weiss temperature is +3.0 K for these classical spins.", "The remaining notes are on the crystal's structure and ground state.", "The magnetic order is undecided, since the lowest states are too close to rank with confidence.", "The gap depends on the order: in r²SCAN+rVV10 and on the same k-points, another state, with a net moment of 7.0 μB per formula unit, has a gap that is 0.14 eV narrower.", "The ground state's band edges weren't searched for again with spin–orbit coupling, so its gap with that may be too wide."]}, "run_times": {"this_property": ["r²SCAN+rVV10 single point, 9 runs (spin-polarised): from 23 s (16 atoms, 48 k-points) to 1.7 min (32 atoms, 24 k-points) on 16 vCPUs (Intel Xeon), summing to 7.8 min.", "r²SCAN+rVV10 single point, 7 runs (spin-polarised): from 39 s (8 atoms, 72 k-points) to 81 s (16 atoms, 54 k-points) on 4 vCPUs (Intel Xeon), summing to 7.5 min.", "UppASD, classical Heisenberg Monte Carlo temperature scan with the model's ground state (4 spins and 8 couplings per cell, supercells of some thousands of spins): 77 s on 16 vCPUs (AMD EPYC).", "Together these used 2.9 vCPU-hours."]}}